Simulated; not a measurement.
{"material": "amorphous Sb₂₃Ga₁₇Se₆₀", "nominal_atomic_percent": {"Ga": 17.0, "Sb": 23.0, "Se": 60.0}, "how_its_cells_were_made": "A learned potential (a NEP) cooled 6 melts of about 100 atoms (starting temperature 1200 K) at 0.7 K/ps, under 0.3 GPa, and another, PET-MAD, annealed them. VASP, in r²SCAN+rVV10 without spin, then relaxed each glass's atoms and volume at 0 K. The melts were cooled under a load, which was chosen to bring six trial glasses near their measured densities. So fast a quench leaves more disorder than a real glass has, and the composition may really crystallise or unmix.", "cell": "Number 1 of 6. One cell's values scatter about the glass's.", "atoms_in_the_cell": {"Ga": 17, "Sb": 23, "Se": 60}, "structure": {"method": "A learned potential's quench, last relaxed in r²SCAN+rVV10 by our DFT code.", "cubic_cell_side_angstrom": 14.24, "positions_angstrom": {"Ga": [[13.06, 7.42, 7.16], [12.35, 3.96, 12.13], [6.25, 0.15, 13.22], [9.07, 6.39, 11.02], [10.23, 3.66, 3.21], [3.5, 2.01, 0.56], [5.82, 6.82, 4.59], [9.89, 6.04, 5.28], [11.72, 11.04, 1.39], [7.27, 2.16, 1.86], [14.22, 4.69, 9.18], [10.64, 4.98, 8.88], [13.87, 13.01, 13.56], [9.62, 9.05, 13.19], [3.99, 1.79, 10.9], [6.83, 3.42, 5.76], [3.44, 5.49, 2.51]], "Sb": [[12.62, 7.68, 14.17], [8.62, 1.79, 11.32], [3.06, 5.63, 10.87], [2.41, 8.41, 13.97], [3.28, 1.8, 6.62], [2.83, 12.76, 12.49], [7.17, 8.81, 7.85], [0.44, 0.97, 2.65], [8.99, 10.07, 4.41], [6.0, 8.47, 12.28], [6.43, 13.92, 4.1], [2.12, 6.04, 6.2], [7.28, 14.13, 7.93], [7.25, 11.41, 0.81], [12.79, 2.44, 5.62], [3.39, 9.56, 3.22], [12.95, 0.02, 8.73], [3.39, 9.29, 9.19], [13.56, 10.68, 9.17], [2.83, 12.91, 8.7], [11.37, 1.61, 0.36], [0.35, 3.95, 2.49], [13.51, 9.64, 4.04]], "Se": [[8.31, 10.33, 11.52], [8.86, 3.76, 1.28], [12.66, 9.76, 6.79], [3.39, 9.86, 11.72], [12.35, 3.44, 8.31], [2.12, 4.19, 8.07], [5.8, 2.41, 14.15], [11.27, 1.8, 11.75], [9.23, 3.71, 5.54], [3.94, 13.37, 6.46], [8.5, 10.78, 6.85], [5.65, 0.11, 10.86], [6.12, 2.21, 7.75], [0.11, 7.1, 9.13], [11.51, 12.22, 9.44], [12.13, 11.79, 3.63], [9.85, 9.49, 1.29], [5.07, 12.82, 0.36], [1.96, 7.44, 2.47], [4.48, 8.65, 5.38], [11.49, 5.96, 10.99], [13.77, 9.67, 1.18], [1.53, 10.86, 4.44], [2.51, 4.16, 4.33], [1.57, 12.07, 0.37], [8.28, 6.93, 13.17], [8.13, 14.17, 2.18], [0.42, 12.81, 11.26], [2.32, 1.25, 9.06], [11.37, 5.75, 3.46], [2.31, 4.2, 0.73], [0.57, 6.94, 12.96], [0.79, 1.04, 5.67], [11.5, 1.6, 3.24], [5.65, 5.36, 6.43], [5.71, 5.93, 2.39], [4.18, 6.56, 13.22], [8.2, 7.55, 4.32], [11.79, 9.17, 12.24], [8.48, 14.21, 5.62], [2.47, 1.28, 12.71], [9.43, 0.89, 9.03], [0.31, 3.64, 11.28], [13.97, 1.15, 14.22], [4.96, 3.93, 10.84], [11.56, 12.64, 13.91], [6.72, 10.94, 3.37], [4.6, 7.03, 9.24], [9.1, 8.77, 9.87], [8.57, 13.98, 12.92], [11.7, 0.24, 6.47], [8.35, 4.75, 9.47], [0.45, 12.49, 7.57], [12.29, 4.15, 0.3], [13.91, 6.06, 5.41], [5.92, 9.14, 0.52], [5.81, 2.39, 3.82], [3.01, 0.72, 2.46], [5.64, 10.58, 8.92], [10.62, 6.94, 7.42]]}}, "density": {"method": "The volume that VASP's r²SCAN+rVV10 gave after the learned potential's quench.", "known_error": "It was about 4% under the measured density in 32 chalcogenide glasses and films.", "g_per_cm3": 5.02}, "thermal_conductivity": {"method": "Calculated by the harmonic theory of Allen and Feldman, in r²SCAN+rVV10 without spin, by our plane-wave PAW DFT code. That relaxed the cell's atoms again at its volume, to 0.003 eV/Å, and found its force constants by perturbation theory, at 420 eV and Γ. They were interpolated to 4×4×4 wavevectors, with the long-ranged forces of the Born charges. A mode's diffusivity sums its couplings to the others by the heat flux, and we gave that sum's delta function a Gaussian's standard deviation of 0.37 meV, which is four spacings of the lower half of the modes. The modes have Bose–Einstein statistics, and the structure is frozen at every temperature. Anharmonicity, the long free paths of sound waves, any electrons' heat and a film's interfaces are left out.", "known_error": "It usually reads low, and it failed its check on changes. For about 35 chalcogenide glasses and films at room temperature, it gave a median of about 0.75 of the measured value, and 0.6 to 1.15 for eight in ten. Most bulk selenides read about 0.7, as did Ge₂Sb₂Te₅, the best-measured film, while one laboratory's films and two Te-rich glasses mostly read high. It followed the changes among bulk Ge–Ga–Se glasses, but among like tellurides it did worse than assuming none. Other temperatures are unchecked, and many such glasses soften or crystallise below 600 K.", "cautions": ["Some of these results are doubtful; see the notes after them."], "at_300_k_w_per_m_k": 0.191, "along_x_y_and_z_at_300_k_w_per_m_k": [0.188, 0.157, 0.228], "by_temperature_w_per_m_k": {"100 K": 0.169, "150 K": 0.181, "200 K": 0.187, "250 K": 0.189, "300 K": 0.191, "400 K": 0.192, "500 K": 0.193, "600 K": 0.194}, "notes_on_the_results": {"cautions": ["In this cell, some interpolated modes away from Γ are imaginary, and are left out."]}}, "dielectric_response": {"method": "Perturbation theory in r²SCAN+rVV10 by our DFT code, on one shifted k-point, with the ions' part from the harmonic modes at Γ. One soft mode can dominate that part in a cell.", "known_error": "These weren't checked against measurements, and defect levels in a quenched cell's gap can inflate them. In 99 chalcogenide cells the electronic constant was a median 6% above that of a method in VASP, and the static one 9%. In this cell, the program warned that the k-points may be too few for this response.", "electronic_dielectric_constant": 9.04, "static_dielectric_constant": 25.9, "mean_born_charges_e": {"Ga": 2.57, "Sb": 3.18, "Se": -1.95}}, "run_times": ["r²SCAN+rVV10 relaxation, perturbation theory with a field and Allen–Feldman sums in our DFT code (100 atoms): 3,607 s on 16 vCPUs (AMD EPYC)."]}